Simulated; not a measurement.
{"reaction": "LaBr3 → LaBr2 + Br", "what": "Loss of Br from lanthanum tribromide as a radical, in the gas", "about": "Each species is calculated as one uncharged molecule in vacuum, in its lowest form found, whatever its form in a real solid, liquid or vapour. Molecules are chosen to fill series, and some have never been made.", "series": ["Loss of Br from MBr3 as a radical, in the gas", "Loss of X from LaX3 as a radical, in the gas", "Loss of Br from LaBrZ2 as a radical, in the gas", "Loss of Br from LaBrₙ as a radical, in the gas"], "method": {"program": "The DFT code, in Gaussian basis sets, with all electrons and scalar relativity (X2C).", "structures": "Shapes, conformers and spins were searched with the learned potential OrbMol-v2. The lowest few of each spin were then relaxed in PBE0-D3(BJ), which also gave the harmonic vibrations. That used x2c-TZVPPall on C and H, and the energies' basis on other atoms.", "energies": "Single points on those structures, each with a search for lower electronic states, in x2c-TZVPPall (quadruple zeta from K on) with added diffuse functions, and with no counterpoise correction. Open shells are unrestricted, and so is a singlet where that lowers it. Each species has the spin that is lowest in ωB97M-V, which is the main method. ωB97M(2) is a double hybrid. Its second-order term can fail badly for a partly filled d shell, above all in the first row.", "CCSD(T)": "On restricted Hartree–Fock orbitals, in x2c-TZVPPall, plus MP2's change on going to x2c-QZVPPall with added diffuse functions. Hf to Hg instead have cc-pwCVTZ-PP and cc-pwCVQZ-PP, with core potentials. The valence is correlated, with any shells just under it, and the rest is frozen. It isn't extrapolated to a complete basis.", "thermal_terms": "An ideal gas at 1 bar, of rigid rotors with PBE0-D3(BJ)'s unscaled harmonic vibrations. The entropy of modes under about 100 cm⁻¹ is damped by Grimme's formula. Only one conformer counts, so entropies and free energies of floppy molecules are rough. All the methods share these terms, and the spin–orbit shift.", "charges_and_bond_orders": "Intrinsic charges and spin populations come from the DFT code's own form of intrinsic atomic orbitals, and bond orders are Wiberg–Mayer indices in similar orbitals.", "spin_orbit_coupling": "Its shift is that of self-consistent two-component PBE0, in a triple-zeta basis with spin–orbit core potentials on heavy atoms. A light degenerate radical has its first-order lowering instead, and a free F, Cl or Br atom has its hydride's shift plus that lowering (an atom's from the DFT code's built-in PBE atom)."}, "check_against_measurements": "This reaction counts as unchecked, as the check had too few cases like it. On 30 measured transition metals' bond enthalpies (nearly all to F, Cl or methyl, and none of them to Zr or Hf), ωB97M-V is off by a mean of 18 kJ/mol (4.8%), and passes the marks that were set beforehand.", "check_of_the_search": "Of 139 random reactions that were searched again, with 2.5 times the effort and other random starts, 0 of 263 species and 2 of 32 saddles came out over 4 kJ/mol lower. The largest fall in a barrier was 41 kJ/mol (13%). The reaction enthalpies moved by a mean of 0.1 kJ/mol (0.04%). That leaves out 1 whose repeat hadn't ended.", "products_less_reactants": {"enthalpy_at_298_K_kJ_per_mol": {"ωB97M-V": 454.1, "PBE0-D3(BJ)": 449.8, "r²SCAN-D4": 454.2, "ωB97M(2)": 453.5, "CCSD(T)": 449.2}, "agreement": "The 5 values agree on its sign. They span 5 kJ/mol, or 1% of ωB97M-V's.", "its_parts_kJ_per_mol": {"ωB97M-V electronic energy": 471.1, "spin–orbit shift": -15.5, "PBE0-D3(BJ) zero-point energy": -1.7, "heating to 298 K": 0.2}, "PBE0-D3(BJ)_entropy_at_298_K_J_per_mol_K": 132, "ωB97M-V_Gibbs_energy_at_1_bar_kJ_per_mol": {"298 K": 415, "500 K": 386, "700 K": 358}, "D3(BJ)_dispersion's_part_of_PBE0's_value_kJ_per_mol": 3.0}, "the_broken_bond_in_PBE0-D3(BJ)": {"ligand": "Br", "distances_Å": {"La–Br": 2.726}, "bond_order": 1.05, "relaxed_force_constant_N_per_m": 140, "ligand's_intrinsic_charge_e": -0.37, "ligand's_Bader_charge_e": -0.68, "electronic_energy_to_part_the_unrelaxed_fragments_kJ_per_mol": 465, "their_relaxation_afterwards_kJ_per_mol": {"the rest": -1, "the ligand": 0}}, "ceilings_on_the_rate": {"method": "A rough ceiling, as no path was searched: the equilibrium constant, times the rate at which the two products would rejoin if every collision of hard spheres 5 Å across did so, and at most kT/h. A barrier to rejoining, a change of spin or the need to line up makes the real rate lower, perhaps by powers of ten. It's the forward rate alone, in the high-pressure limit, so a small molecule at a reactor's pressure can be far slower, and a surface far faster. The rates aren't checked against measurements, and an error of 10 kJ/mol changes one 8-fold at 300 °C. The methods share their entropies, whose error can be tenfold too, and isn't in the spread.", "200 °C": {"log10_of_the_rate_per_s": {"ωB97M-V": -33.4, "PBE0-D3(BJ)": -32.9, "r²SCAN-D4": -33.4, "ωB97M(2)": -33.3, "CCSD(T)": -32.8}, "spread_across_methods_in_powers_of_ten": 0.6, "in_ωB97M-V": {"set_by": "the products' parting", "ΔH_kJ_per_mol": 454, "log10_of_the_prefactor_of_exp(−ΔH/RT)_per_s": 16.7}}, "300 °C": {"log10_of_the_rate_per_s": {"ωB97M-V": -24.6, "PBE0-D3(BJ)": -24.2, "r²SCAN-D4": -24.6, "ωB97M(2)": -24.6, "CCSD(T)": -24.2}, "spread_across_methods_in_powers_of_ten": 0.5, "in_ωB97M-V": {"set_by": "the products' parting", "ΔH_kJ_per_mol": 453, "log10_of_the_prefactor_of_exp(−ΔH/RT)_per_s": 16.7}}, "400 °C": {"log10_of_the_rate_per_s": {"ωB97M-V": -18.4, "PBE0-D3(BJ)": -18.1, "r²SCAN-D4": -18.5, "ωB97M(2)": -18.4, "CCSD(T)": -18.1}, "spread_across_methods_in_powers_of_ten": 0.4, "in_ωB97M-V": {"set_by": "the products' parting", "ΔH_kJ_per_mol": 453, "log10_of_the_prefactor_of_exp(−ΔH/RT)_per_s": 16.7}}}, "species": [{"species": "LaBr3", "name": "lanthanum tribromide", "formula": "Br3La", "spin": "singlet", "starts_relaxed": {"by the learned potential": 16, "by DFT, until clearly higher": 3}, "in_PBE0-D3(BJ)": {"bonds_to_the_centre": [{"ligand": "Br", "count": 3, "distances_Å": {"La–Br": 2.726}, "bond_order": 1.05, "relaxed_force_constant_N_per_m": 140, "ligand's_intrinsic_charge_e": -0.37}], "angles_degrees": {"Br–La–Br": [119]}, "centre's_charge_e": {"intrinsic": 1.11, "Bader": 2.03}, "dipole_moment_D": 1.43, "highest_filled_level_eV": -8.4, "orbital_gap_eV": 5.7, "zero_point_energy_kJ_per_mol": 4.6, "entropy_at_298_K_J_per_mol_K": 381, "strongest_harmonic_infrared_bands_[cm⁻¹,km/mol]": [[193, 1], [239, 174]], "atoms_Å": "La 0.000 0.000 0.000; Br 0.609 1.445 -2.230; Br 1.995 -0.706 1.716; Br -2.405 -1.272 0.158"}}, {"species": "LaBr2", "name": "lanthanum dibromide", "formula": "Br2La", "spin": "doublet", "⟨S²⟩_in_ωB97M-V": 0.751, "starts_relaxed": {"by the learned potential": 8, "by DFT, until clearly higher": 3}, "in_PBE0-D3(BJ)": {"bonds_to_the_centre": [{"ligand": "Br", "count": 2, "distances_Å": {"La–Br": 2.7}, "bond_order": 1.14, "relaxed_force_constant_N_per_m": 146, "ligand's_intrinsic_charge_e": -0.34}], "angles_degrees": {"Br–La–Br": [117]}, "centre's_charge_e": {"intrinsic": 0.67, "Bader": 1.36}, "centre's_intrinsic_spin_population": 1.02, "dipole_moment_D": 5.07, "highest_filled_level_eV": -4.41, "orbital_gap_eV": 2.19, "zero_point_energy_kJ_per_mol": 2.9, "entropy_at_298_K_J_per_mol_K": 338, "strongest_harmonic_infrared_bands_[cm⁻¹,km/mol]": [[214, 24], [232, 63]], "atoms_Å": "La 0.000 0.000 0.000; Br 2.478 1.073 -0.015; Br -1.876 1.267 -1.472"}}, {"species": "Br", "name": "bromine atom", "formula": "Br", "smiles": "[Br]", "spin": "doublet", "⟨S²⟩_in_ωB97M-V": 0.752}], "run_times": ["search over shapes, conformers and spins, with the learned potential OrbMol-v2, 2 runs (3 to 4 atoms): 11 to 15 s each on 4 vCPUs (AMD EPYC).", "PBE0-D3(BJ) relaxations and vibrations, in the DFT code, 3 runs (1 to 4 atoms): 7 to 1,051 s each on 4 vCPUs (AMD EPYC, Intel Xeon).", "single points in four functionals, with PBE0's charges and bond orders, in the DFT code, 3 runs (1 to 4 atoms): 12 to 264 s each on 4 vCPUs (AMD EPYC, Intel Xeon).", "PBE0 single points without and with spin–orbit coupling, in the DFT code, 3 runs (2 to 4 atoms): 3 to 54 s each on 4 vCPUs (AMD EPYC).", "CCSD(T) in a triple-zeta basis, and MP2 in a quadruple-zeta one, in the DFT code (4 atoms): 104 s on 16 vCPUs (Intel Xeon).", "CCSD(T) in a triple-zeta basis, and MP2 in a quadruple-zeta one, in the DFT code (3 atoms): 292 s on 8 vCPUs (AMD EPYC).", "CCSD(T) in a triple-zeta basis, and MP2 in a quadruple-zeta one, in the DFT code (1 atoms): 4 s on 4 vCPUs (AMD EPYC).", "PBE0-D3(BJ) single points of the two unrelaxed fragments, in the DFT code (3 atoms): 39 s on 4 vCPUs (AMD EPYC)."]}